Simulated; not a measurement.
{"formula": "BiCuSnS4", "space_group": "Imma", "property": "Seebeck coefficient against doping and temperature", "of": {"carriers": "holes"}, "method": {"name": "Boltzmann equation at a constant relaxation time, on HSE06's bands with spin–orbit coupling, as our own script fitted them to its levels and r²SCAN's", "program": "The DFT code and BoltzTraP2 26.3.1", "known_error": "In our tests on five undoped semimetals at 300 K, it had the wrong sign in two, and missed the measured coefficients by 8 to 79 μV/K, while it gave another, Fe₂VAl, a false gap of about 1 eV. In later tests with the DFT code on ScAs and WSi₂, whose bands overlap by over 1 eV, it had the right signs, and missed their small coefficients by up to 7 μV/K. In our tests on 16 doped crystals with gaps under 1 eV in r²SCAN, it missed 66 measured coefficients by 20 μV/K in the median, and nine in ten by under 70."}, "notes": ["BoltzTraP2 interpolated the bands from 366 k-points that symmetry leaves distinct, and misses further points near the edges by about 1 meV.", "The undoped values hang on the gap, and the coefficient above all on the assumption that electrons and holes have the same relaxation time. At 300 K they hold only for a perfect crystal, since a real one's defects can outnumber so few carriers.", "Each mass is that of one parabolic band with as many holes and the same conductivity or Seebeck coefficient. Those are of the holes alone, and count the undoped crystal's own among them.", "The values without an axis are for grains of all orientations side by side.", "While one sign of carrier conducts, the coefficient depends on how the relaxation time changes with energy, and not on its length. The second set of values has scattering in proportion to the density of states, which in doped crystals missed measurements by more, nearly always falling short, and sometimes had the wrong sign.", "The highest power factor is sought among the dopings of 10¹⁷ to 10²¹ per cm³ that give the coefficient the carriers' own sign, and leave the Fermi level within 0.5 eV of the gap.", "Doping only moves the Fermi level in the static crystal's bands, which is crude at 10²¹ per cm³. Phonon drag and polarons are left out, and whether the crystal can be so doped or so heated isn't calculated.", "The remaining notes are on the crystal's structure and ground state.", "r²SCAN puts Cu's and Ag's filled d levels too high, so such a compound's gap is typically 0.6 to 1.1 eV too narrow, and can close."], "caution": "Some of these results are doubtful; see the notes after them.", "structure": {"cell": {"a": 7.62, "b": 7.738, "c": 10.723}, "sites": [["Bi", "4c", 0.25, 0.25, 0.25], ["Cu", "4e", 0, 0.25, 0.6331], ["Sn", "4a", 0, 0, 0], ["S", "8h", 0, 0.0107, 0.7598], ["S", "8i", 0.239, 0.25, 0.9893]], "relaxed_in": "r²SCAN", "starting_structure": "a calculated one from the Alexandria database"}, "values": {"net_doping_per_cm3": [1e+18, 1e+19, 1e+20, 1e+21], "seebeck_coefficient_microvolt_per_K": {"300 K": [599, 421, 231, 72], "600 K": [-108, 257, 302, 118], "900 K": [-112, -49, 274, 151]}, "seebeck_coefficient_with_scattering_by_density_of_states_microvolt_per_K": {"300 K": [103, 353, 178, 60], "600 K": [-257, -295, 161, 101], "900 K": [-169, -186, -159, 121]}, "seebeck_coefficient_by_axis_microvolt_per_K": {"a": {"300 K": [587, 418, 230, 74], "600 K": [-163, 184, 297, 109], "900 K": [-142, -97, 243, 141]}, "b": {"300 K": [609, 426, 236, 80], "600 K": [-35, 325, 313, 130], "900 K": [-52, 27, 306, 160]}, "c": {"300 K": [599, 419, 226, 59], "600 K": [-109, 255, 291, 110], "900 K": [-133, -72, 262, 147]}}, "conductivity_over_relaxation_time_1e18_per_ohm_m_s": {"300 K": [0.029, 0.28, 2.7, 24], "600 K": [0.36, 0.36, 2.5, 22], "900 K": [1.7, 1.5, 2.5, 20]}, "conductivity_over_relaxation_time_by_axis_1e18_per_ohm_m_s": {"a": {"300 K": [0.026, 0.25, 2.4, 22], "600 K": [0.43, 0.36, 2.2, 19], "900 K": [1.9, 1.6, 2.2, 17]}, "b": {"300 K": [0.032, 0.32, 3.1, 29], "600 K": [0.33, 0.4, 3.0, 28], "900 K": [1.5, 1.4, 3.1, 27]}, "c": {"300 K": [0.028, 0.27, 2.7, 21], "600 K": [0.32, 0.33, 2.2, 18], "900 K": [1.5, 1.4, 2.2, 17]}}, "undoped_seebeck_coefficient_microvolt_per_K": {"300 K": -271, "600 K": -146, "900 K": -118}, "undoped_seebeck_coefficient_with_scattering_by_density_of_states_microvolt_per_K": {"300 K": -489, "600 K": -246, "900 K": -167}, "undoped_seebeck_coefficient_by_axis_microvolt_per_K": {"a": {"300 K": -346, "600 K": -190, "900 K": -146}, "b": {"300 K": -196, "600 K": -85, "900 K": -60}, "c": {"300 K": -242, "600 K": -149, "900 K": -139}}, "undoped_conductivity_over_relaxation_time_1e18_per_ohm_m_s": {"300 K": 0.0086, "600 K": 0.39, "900 K": 1.7}, "undoped_conductivity_over_relaxation_time_by_axis_1e18_per_ohm_m_s": {"a": {"300 K": 0.011, "600 K": 0.48, "900 K": 2.0}, "b": {"300 K": 0.0076, "600 K": 0.35, "900 K": 1.5}, "c": {"300 K": 0.0075, "600 K": 0.35, "900 K": 1.6}}, "undoped_carriers_of_each_sign_per_cm3": {"300 K": 5.7e+16, "600 K": 2.9e+18, "900 K": 1.5e+19}, "fermi_level_below_the_valence_band_top_eV": {"300 K": [-0.12, -0.06, 0.01, 0.12], "600 K": [-0.23, -0.18, -0.06, 0.11], "900 K": [-0.29, -0.26, -0.13, 0.08]}, "conductivity_mass_in_electron_masses": {"300 K": [1.0, 1.0, 1.0, 1.2], "600 K": [1.1, 1.1, 1.2, 1.3], "900 K": [1.3, 1.3, 1.3, 1.4]}, "seebeck_mass_in_electron_masses": {"300 K": [2.6, 2.7, 2.7, 2.5], "600 K": [2.5, 2.5, 2.5, 2.2], "900 K": [2.3, 2.3, 2.2, 2.1]}, "highest_power_factor_over_relaxation_time_1e10_W_per_m_K2_s": {"300 K": 18, "600 K": 35, "900 K": 47}, "doping_at_that_power_factor_per_cm3": {"300 K": 3e+20, "600 K": 5e+20, "900 K": 8e+20}, "seebeck_coefficient_at_that_power_factor_microvolt_per_K": {"300 K": 144, "600 K": 169, "900 K": 172}, "gap_of_these_bands_eV": 0.29}, "ground_state": {"method": "r²SCAN", "program": "dft", "energy_above_hull_meV_per_atom": 57, "magnetic_order": "none"}, "notes_on_the_results": {"notes": ["The bands are r²SCAN's, corrected by a fit to HSE06's own levels at 36 k-points. Near the edges the fit misses a point that is left out of it by about 8 meV, on average.", "The bands have a gap of 0.29 eV, against an overlap of 0.03 eV in r²SCAN with spin–orbit coupling.", "Within 0.3 eV of their top, the valence bands have maxima at a point near k = (0.2, 0.63, 0) (4 valleys) and at the zone-boundary point k = (0, 0, 1) (one valley, 0.23 eV lower). Here k is in the reciprocal axes of the conventional cell. Valleys with a barrier of under 15 meV between them count as one.", "If the real crystal has a gap, even HSE06 may leave it too narrow or closed, since the structure was relaxed without one, which can move the bonds that set it.", "The undoped crystal's own electrons and holes change the coefficient by 10 μV/K or more up to 10¹⁸ per cm³ at 300 K, up to 10¹⁹ at 600 K and up to 10²⁰ at 900 K, and the second set's often at heavier doping and lower temperature too. Those values, of which some even have their sign reversed, hang on the gap, and on giving electrons and holes the same relaxation time.", "The remaining notes are on the crystal's structure and ground state.", "Spin–orbit coupling takes the ground state's density of states at the Fermi level from 0.03 to 0.09 per eV per atom."]}, "run_times": {"this_property": ["r²SCAN+SOC single point with band energies, 10 runs (14 atoms, 192 k-points): from 22 s (bands at 6 k-points) to 2.1 min (bands at 74 k-points) on 16 vCPUs, summing to 8.8 min.", "Gaussian-process model of a hybrid's correction to the bands, 3 runs: 2 to 3 s each on 4 vCPUs (Intel Xeon), summing to 8 s.", "HSE06+SOC single point with band energies, 3 runs (14 atoms, 16 k-points, light settings): from 61 s (bands at 12 k-points) to 81 s (bands at 9 k-points) on 32 vCPUs, summing to 3.5 min.", "BoltzTraP2, band interpolation and Boltzmann transport (14 atoms, 9 bands, 366 irreducible k-points): 15 s on 4 vCPUs (Intel Xeon).", "BoltzTraP2, band interpolation and search for valleys (14 atoms, 9 bands, 366 irreducible k-points): 14 s on 4 vCPUs (Intel Xeon).", "Together these used 4.3 vCPU-hours."]}}